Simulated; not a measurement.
{"material": "amorphous Hf₀.₇Al₀.₃O₁.₈₅ on monolayer WSe₂", "family": "amorphous insulators on monolayer channels", "design": {"channel": "WSe2", "host": "Hf", "guest": "Al", "share": 0.3, "nitrogen": 0}, "what": "one periodic stack of amorphous Hf₀.₇Al₀.₃O₁.₈₅ and monolayer WSe₂, with two interfaces", "formula": "Al14Hf32W12H8O89Se24", "method": "A stack is periodic, with one perfect trigonal prismatic sheet of 12 formula units between the two faces of a film of the insulator. The film was melted and quenched alone by the learned potential PET-MAD, with every mass set to 25 u, and four hydrogens on each face, which extra anions balance (two H₂O in an oxide). Restraints kept it within 21 Å, the anions apart, and each hydrogen on an anion near its face. That potential, with D3's dispersion, laid the sheet on the film and set the stack's height. Then r²SCAN+rVV10 relaxed its atoms for up to about eight steps at Γ, and r²SCAN at one other k-point lined up the sheet and the film's middle by the potentials at their atoms. The insulator's edges are medians over 6 cells of the glass alone, which PET-MAD quenched and r²SCAN relaxed. They are from PBE0 with 1/ε∞ of exact exchange, in one snapshot of PET-MAD's zero-point and 300 K vibrations. The sheet is cut from the 2H crystal, as r²SCAN+rVV10 relaxes that. Its edges are the free sheet's in HSE06, each moved as spin–orbit coupling moves r²SCAN's. The code is our DFT code, but for the crystal, the spin–orbit shifts and the glass's ε∞, which are VASP's.", "check_against_measurements": {"summary": "This method failed its check, against 20 barriers for holes by photoemission on MoS₂ and WS₂ of one or more layers. A change of insulator was 1.31 eV off (root mean square), where 0.5 was allowed and predicting no change gives 1.28. The values were 1.0 eV off, and the worst, one each of TiO₂ and ZnO, 2.5 eV. Three changes of channel on silica were 0.95 eV off, against 0.57. Six conduction edges by internal photoemission were from 0.4 eV too low to 1.4 eV too high. These figures are from before hydrogen was tethered to the anions in the melt. The channel's gap, which the barrier for electrons subtracts, is unchecked, as are the density, the permittivity and the bonds.", "properties": {}}, "caveats": ["The barriers rest on the dipoles of the film's faces, which the potential and the assumed amount of hydrogen set, and the standard errors leave that out. The potential feels no long-range field, and nothing keeps a film unpolarised. So a stack's barriers are for the film's middle, between faces whose own can differ by 2 eV. An insulator that is grown on a sheet may meet it quite differently, and its screening of the sheet's gap isn't included.", "A stack has a gap if r²SCAN gives it over 0.3 eV at its one k-point. The others are averaged in, and the mean is unsound if they are the majority.", "By our own rule, a cell is partly crystallised if its cations' strongest Bragg peak is over half a perfect crystal's. Glassy ones have 0.15 to 0.4 of it, and some lie between.", "The hybrid's gaps of these glasses can miss those of real films by about 2 eV either way. Silica's is 9.9 eV against a measured 8.9 (Afanas'ev and Stesmans, 2000).", "The quick quench leaves defects in some films, such as molecules of water, or silicon with under four anions."], "this_stack": {"electron_barrier_ev": 1.486, "hole_barrier_ev": 3.128, "r2scan_gap_at_one_k_point_ev": 2.314}, "mean_of_all_stacks": {"electron_barrier_ev": 1.638, "hole_barrier_ev": 2.976, "percent_with_a_gap": 100.0}, "partly_crystallised": false, "strongest_bragg_peak_of_the_cations": 0.336, "closest_pair_across_without_hydrogen": {"atoms": "Se–O", "angstrom": 3.17}, "hydrogens_on_no_anion": 0, "oxygens_with_two_or_more_hydrogens": 0, "quench_ps": 14.1, "structure_from_learned_potential": {"lattice_angstrom": [[11.424, 0.0, 0.0], [-5.712, 9.894, 0.0], [0.0, 0.0, 27.635]], "sites_fractional": [["W", 0.1721, 0.6627, 0.0614], ["Se", 0.8385, 0.3289, 0.0006], ["Se", 0.8378, 0.3291, 0.121], ["W", 0.3383, 0.9958, 0.061], ["Se", 0.0063, 0.6625, 0.0013], ["Se", 0.0047, 0.6627, 0.1213], ["W", 0.1704, 0.1622, 0.0606], ["Se", 0.8383, 0.8297, 0.0011], ["Se", 0.838, 0.8291, 0.1209], ["W", 0.3379, 0.4968, 0.0606], ["Se", 0.0043, 0.1627, 0.0005], ["Se", 0.005, 0.1628, 0.1212], ["W", 0.5042, 0.8288, 0.061], ["Se", 0.1711, 0.4964, 0.0007], ["Se", 0.1717, 0.4957, 0.1213], ["W", 0.5054, 0.3296, 0.0603], ["Se", 0.1716, 0.9956, 0.0007], ["Se", 0.1716, 0.9965, 0.1211], ["W", 0.6712, 0.663, 0.0606], ["Se", 0.338, 0.3295, 0.0004], ["Se", 0.3376, 0.3294, 0.1198], ["W", 0.8386, 0.9966, 0.061], ["Se", 0.5047, 0.663, 0.0005], ["Se", 0.5047, 0.6621, 0.121], ["W", 0.6714, 0.1626, 0.0608], ["Se", 0.3379, 0.8289, 0.0009], ["Se", 0.3386, 0.83, 0.1215], ["W", 0.8394, 0.4961, 0.0606], ["Se", 0.5048, 0.1622, 0.0006], ["Se", 0.5051, 0.1636, 0.1209], ["W", 0.0054, 0.8293, 0.061], ["Se", 0.6727, 0.4967, 0.0003], ["Se", 0.6726, 0.4967, 0.1198], ["W", 0.0049, 0.3292, 0.0609], ["Se", 0.6714, 0.9957, 0.0009], ["Se", 0.6714, 0.9959, 0.1208], ["O", 0.0788, 0.4875, 0.451], ["O", 0.8719, 0.3378, 0.5861], ["O", 0.5081, 0.3991, 0.4228], ["Hf", 0.4778, 0.7253, 0.6425], ["O", 0.864, 0.218, 0.7029], ["O", 0.8453, 0.456, 0.7271], ["Hf", 0.4734, 0.1746, 0.7219], ["Al", 0.4507, 0.3205, 0.5576], ["O", 0.1822, 0.5493, 0.3469], ["O", 0.3494, 0.1073, 0.7759], ["Hf", 0.9838, 0.7429, 0.573], ["O", 0.9426, 0.0362, 0.5423], ["O", 0.9164, 0.7049, 0.7321], ["O", 0.2681, 0.4263, 0.7531], ["Al", 0.2826, 0.4188, 0.5729], ["O", 0.8101, 0.828, 0.6706], ["O", 0.2485, 0.3731, 0.5082], ["O", 0.0869, 0.3147, 0.574], ["O", 0.7411, 0.8175, 0.4868], ["O", 0.4027, 0.2211, 0.3057], ["O", 0.8522, 0.2339, 0.399], ["O", 0.6517, 0.8777, 0.3596], ["O", 0.6864, 0.4197, 0.3519], ["O", 0.5722, 0.5397, 0.3154], ["O", 0.0537, 0.2256, 0.3547], ["O", 0.128, 0.5645, 0.746], ["Hf", 0.2322, 0.5041, 0.6913], ["O", 0.1389, 0.2992, 0.6678], ["Hf", 0.0156, 0.6028, 0.694], ["Hf", 0.5741, 0.9409, 0.2957], ["O", 0.4012, 0.4222, 0.8208], ["O", 0.0369, 0.8971, 0.8147], ["O", 0.1444, 0.7252, 0.842], ["O", 0.5875, 0.3847, 0.7584], ["O", 0.9451, 0.2401, 0.4929], ["O", 0.2062, 0.5729, 0.5334], ["O", 0.4896, 0.6483, 0.4812], ["Hf", 0.0707, 0.3898, 0.385], ["Hf", 0.988, 0.4207, 0.5237], ["O", 0.9015, 0.3427, 0.8031], ["O", 0.7885, 0.3341, 0.4983], ["O", 0.6555, 0.6745, 0.3937], ["O", 0.5779, 0.9601, 0.4521], ["O", 0.6408, 0.18, 0.6372], ["Al", 0.002, 0.8361, 0.353], ["Hf", 0.7733, 0.5544, 0.7683], ["O", 0.3938, 0.3067, 0.6983], ["Hf", 0.7065, 0.2412, 0.353], ["O", 0.8258, 0.0067, 0.4303], ["Hf", 0.3172, 0.8932, 0.653], ["O", 0.6445, 0.8207, 0.2699], ["Hf", 0.466, 0.4687, 0.7454], ["O", 0.9836, 0.8484, 0.4179], ["O", 0.8155, 0.069, 0.6297], ["O", 0.453, 0.5857, 0.6946], ["Al", 0.2218, 0.371, 0.8139], ["O", 0.6905, 0.2979, 0.2761], ["O", 0.8946, 0.5921, 0.8252], ["O", 0.6498, 0.1817, 0.7417], ["O", 0.4714, 0.4867, 0.5635], ["O", 0.3424, 0.9266, 0.402], ["O", 0.8601, 0.6812, 0.3303], ["O", 0.9054, 0.9205, 0.3345], ["Al", 0.7185, 0.8126, 0.7254], ["O", 0.1936, 0.8059, 0.5865], ["O", 0.318, 0.5396, 0.619], ["O", 0.657, 0.6472, 0.7549], ["Hf", 0.636, 0.3685, 0.4732], ["Hf", 0.02, 0.0312, 0.7799], ["O", 0.0009, 0.8293, 0.5071], ["O", 0.9404, 0.6633, 0.6396], ["Al", 0.8711, 0.5539, 0.365], ["Al", 0.3903, 0.8723, 0.4542], ["O", 0.4822, 0.9035, 0.6167], ["Hf", 0.6287, 0.6513, 0.5308], ["O", 0.8284, 0.5335, 0.4283], ["Hf", 0.71, 0.7537, 0.3221], ["Hf", 0.3396, 0.0588, 0.3509], ["Hf", 0.252, 0.7431, 0.3617], ["O", 0.7655, 0.1176, 0.3151], ["O", 0.0913, 0.0439, 0.7102], ["O", 0.0548, 0.4747, 0.6577], ["O", 0.9157, 0.4293, 0.3407], ["Hf", 0.7478, 0.1525, 0.464], ["Hf", 0.0552, 0.5223, 0.8129], ["O", 0.3785, 0.8194, 0.3088], ["Hf", 0.3051, 0.2747, 0.4449], ["Hf", 0.996, 0.8531, 0.6814], ["O", 0.6951, 0.5443, 0.5023], ["Hf", 0.6169, 0.8082, 0.4314], ["O", 0.029, 0.932, 0.6137], ["O", 0.8282, 0.9408, 0.7639], ["O", 0.4248, 0.2626, 0.4973], ["Hf", 0.0045, 0.6964, 0.4552], ["O", 0.1138, 0.1326, 0.4737], ["O", 0.1498, 0.8097, 0.6938], ["Hf", 0.9603, 0.2737, 0.6359], ["O", 0.2782, 0.1396, 0.3985], ["O", 0.5279, 0.4027, 0.2153], ["Hf", 0.8389, 0.9205, 0.5988], ["O", 0.2054, 0.776, 0.4746], ["O", 0.61, 0.8585, 0.6945], ["O", 0.4099, 0.8468, 0.521], ["Al", 0.0662, 0.2086, 0.521], ["O", 0.1674, 0.9003, 0.3298], ["O", 0.6626, 0.0914, 0.5399], ["Al", 0.0069, 0.7593, 0.8488], ["O", 0.1161, 0.1998, 0.815], ["Hf", 0.2327, 0.1862, 0.6592], ["Al", 0.8211, 0.2968, 0.7484], ["O", 0.1754, 0.4739, 0.8435], ["O", 0.4598, 0.9921, 0.7041], ["O", 0.3131, 0.7128, 0.6743], ["O", 0.2509, 0.411, 0.4165], ["Hf", 0.8733, 0.0711, 0.3595], ["O", 0.3274, 0.0776, 0.6597], ["O", 0.7985, 0.7343, 0.5752], ["O", 0.578, 0.0385, 0.2348], ["Al", 0.6012, 0.5065, 0.377], ["Hf", 0.2856, 0.5509, 0.4673], ["O", 0.6174, 0.8119, 0.5789], ["O", 0.2949, 0.2612, 0.592], ["O", 0.6343, 0.2211, 0.4256], ["O", 0.0495, 0.6815, 0.3825], ["O", 0.5968, 0.3102, 0.56], ["Hf", 0.5599, 0.3727, 0.2817], ["Hf", 0.9436, 0.9474, 0.4716], ["O", 0.987, 0.6037, 0.5271], ["O", 0.5307, 0.0818, 0.3367], ["Al", 0.5536, 0.925, 0.5579], ["O", 0.3723, 0.7224, 0.4203], ["Al", 0.2339, 0.7408, 0.535], ["Al", 0.6921, 0.2368, 0.577], ["O", 0.9633, 0.7682, 0.9074], ["Hf", 0.6622, 0.0637, 0.6832], ["H", 0.4509, 0.3791, 0.1951], ["H", 0.61, 0.0235, 0.2045], ["H", 0.9534, 0.4513, 0.3085], ["H", 0.663, 0.2183, 0.2553], ["H", 0.4472, 0.4156, 0.8488], ["H", 0.2381, 0.7934, 0.8412], ["H", 0.0047, 0.855, 0.9226], ["H", 0.3463, 0.1599, 0.8024]]}, "structure_after_r2scan": {"lattice_angstrom": [[11.424, 0.0, 0.0], [-5.712, 9.894, 0.0], [0.0, 0.0, 27.635]], "sites_fractional": [["W", 0.2035, 0.7028, 0.059], ["Se", 0.8703, 0.3695, 0.9982], ["Se", 0.8702, 0.37, 0.119], ["W", 0.3707, 0.0368, 0.0588], ["Se", 0.0382, 0.7032, 0.9983], ["Se", 0.0367, 0.7026, 0.1194], ["W", 0.2025, 0.202, 0.0585], ["Se", 0.8705, 0.8714, 0.9993], ["Se", 0.87, 0.8692, 0.1193], ["W", 0.3702, 0.5373, 0.0584], ["Se", 0.0364, 0.2027, 0.9981], ["Se", 0.0375, 0.2035, 0.1194], ["W", 0.5367, 0.8691, 0.0588], ["Se", 0.2031, 0.5365, 0.9982], ["Se", 0.2037, 0.5361, 0.1192], ["W", 0.5383, 0.3703, 0.0584], ["Se", 0.2035, 0.0357, 0.9982], ["Se", 0.2038, 0.0363, 0.1192], ["W", 0.7032, 0.7026, 0.0585], ["Se", 0.37, 0.3695, 0.9982], ["Se", 0.37, 0.3698, 0.1179], ["W", 0.8707, 0.0374, 0.0592], ["Se", 0.5369, 0.7032, 0.998], ["Se", 0.5368, 0.7023, 0.1193], ["W", 0.703, 0.2031, 0.0587], ["Se", 0.3702, 0.8694, 0.9985], ["Se", 0.3705, 0.87, 0.1194], ["W", 0.8708, 0.5369, 0.0583], ["Se", 0.537, 0.203, 0.9981], ["Se", 0.5369, 0.2039, 0.1193], ["W", 0.0373, 0.8693, 0.0588], ["Se", 0.7044, 0.5369, 0.9977], ["Se", 0.7047, 0.5368, 0.1188], ["W", 0.0371, 0.3695, 0.0587], ["Se", 0.7037, 0.0363, 0.9986], ["Se", 0.703, 0.0362, 0.1191], ["O", 0.0704, 0.4778, 0.4519], ["O", 0.861, 0.3274, 0.5874], ["O", 0.5022, 0.3924, 0.4237], ["Hf", 0.4712, 0.7174, 0.6453], ["O", 0.851, 0.2063, 0.7022], ["O", 0.8363, 0.4442, 0.7259], ["Hf", 0.4686, 0.1697, 0.7179], ["Al", 0.4403, 0.31, 0.5576], ["O", 0.1761, 0.5416, 0.3484], ["O", 0.3264, 0.1085, 0.7689], ["Hf", 0.9749, 0.7328, 0.573], ["O", 0.9372, 0.0286, 0.5428], ["O", 0.9079, 0.6933, 0.7314], ["O", 0.2562, 0.4097, 0.7529], ["Al", 0.2745, 0.4122, 0.573], ["O", 0.7971, 0.8154, 0.6691], ["O", 0.24, 0.3648, 0.5083], ["O", 0.0781, 0.3079, 0.5738], ["O", 0.7333, 0.8124, 0.4892], ["O", 0.3959, 0.2121, 0.305], ["O", 0.8435, 0.2226, 0.3998], ["O", 0.6409, 0.8682, 0.3603], ["O", 0.6794, 0.4118, 0.3522], ["O", 0.5636, 0.5323, 0.3181], ["O", 0.0455, 0.2177, 0.3546], ["O", 0.1206, 0.5576, 0.7471], ["Hf", 0.2234, 0.4928, 0.6922], ["O", 0.1296, 0.2881, 0.6671], ["Hf", 0.0083, 0.594, 0.6943], ["Hf", 0.5654, 0.9319, 0.2963], ["O", 0.3947, 0.4124, 0.8205], ["O", 0.0627, 0.8859, 0.818], ["O", 0.1222, 0.6897, 0.8577], ["O", 0.5804, 0.3743, 0.7558], ["O", 0.9372, 0.2298, 0.4932], ["O", 0.2002, 0.5638, 0.5345], ["O", 0.4826, 0.6382, 0.4809], ["Hf", 0.0629, 0.3812, 0.3856], ["Hf", 0.9802, 0.4098, 0.5246], ["O", 0.8935, 0.3301, 0.8023], ["O", 0.7826, 0.3264, 0.4988], ["O", 0.653, 0.6695, 0.3957], ["O", 0.5704, 0.9526, 0.4536], ["O", 0.626, 0.1753, 0.6397], ["Al", 0.993, 0.8278, 0.3533], ["Hf", 0.7657, 0.5434, 0.7675], ["O", 0.387, 0.301, 0.6957], ["Hf", 0.6979, 0.2316, 0.3536], ["O", 0.8177, 0.9951, 0.4301], ["Hf", 0.308, 0.8845, 0.653], ["O", 0.6353, 0.8118, 0.2708], ["Hf", 0.4569, 0.4564, 0.7458], ["O", 0.9761, 0.8398, 0.4181], ["O", 0.8039, 0.0585, 0.6291], ["O", 0.4413, 0.578, 0.6974], ["Al", 0.214, 0.3544, 0.814], ["O", 0.6819, 0.2875, 0.2777], ["O", 0.8915, 0.5799, 0.8224], ["O", 0.6382, 0.1699, 0.7422], ["O", 0.4629, 0.4765, 0.5632], ["O", 0.3339, 0.9182, 0.4028], ["O", 0.8517, 0.672, 0.3311], ["O", 0.8967, 0.9117, 0.3349], ["Al", 0.7177, 0.8033, 0.7266], ["O", 0.1862, 0.7985, 0.5868], ["O", 0.314, 0.5306, 0.6204], ["O", 0.649, 0.6357, 0.7547], ["Hf", 0.6275, 0.3586, 0.4748], ["Hf", 0.0429, 0.0168, 0.7809], ["O", 0.99, 0.8179, 0.5072], ["O", 0.9321, 0.6524, 0.6395], ["Al", 0.8642, 0.5447, 0.3649], ["Al", 0.3824, 0.8641, 0.4551], ["O", 0.4813, 0.9, 0.6195], ["Hf", 0.6208, 0.6409, 0.5309], ["O", 0.8206, 0.5235, 0.4281], ["Hf", 0.7005, 0.7447, 0.3228], ["Hf", 0.3314, 0.0494, 0.3503], ["Hf", 0.2449, 0.7351, 0.3624], ["O", 0.7568, 0.1081, 0.3157], ["O", 0.0923, 0.0329, 0.7083], ["O", 0.0462, 0.4637, 0.6585], ["O", 0.9087, 0.4195, 0.341], ["Hf", 0.74, 0.145, 0.4648], ["Hf", 0.047, 0.5075, 0.8142], ["O", 0.3689, 0.8123, 0.3092], ["Hf", 0.2982, 0.2669, 0.4445], ["Hf", 0.9828, 0.8421, 0.6809], ["O", 0.6912, 0.5381, 0.5022], ["Hf", 0.6105, 0.801, 0.4323], ["O", 0.0184, 0.9209, 0.6133], ["O", 0.8508, 0.9192, 0.7627], ["O", 0.4148, 0.2526, 0.4974], ["Hf", 0.9956, 0.6861, 0.4555], ["O", 0.1062, 0.124, 0.473], ["O", 0.1406, 0.8025, 0.693], ["Hf", 0.9513, 0.2633, 0.6362], ["O", 0.2733, 0.1325, 0.3982], ["O", 0.5444, 0.4167, 0.2174], ["Hf", 0.8282, 0.9097, 0.598], ["O", 0.1972, 0.7651, 0.4752], ["O", 0.6051, 0.8503, 0.6987], ["O", 0.4018, 0.8377, 0.5225], ["Al", 0.0603, 0.2001, 0.521], ["O", 0.1582, 0.8916, 0.33], ["O", 0.653, 0.0837, 0.542], ["Al", 0.9959, 0.7399, 0.852], ["O", 0.1114, 0.1829, 0.8161], ["Hf", 0.2254, 0.1767, 0.6582], ["Al", 0.8104, 0.2855, 0.7482], ["O", 0.1668, 0.457, 0.8433], ["O", 0.4485, 0.9818, 0.7051], ["O", 0.3039, 0.7037, 0.6737], ["O", 0.2423, 0.4026, 0.4171], ["Hf", 0.8657, 0.0633, 0.3596], ["O", 0.3265, 0.0731, 0.6565], ["O", 0.7892, 0.7231, 0.5756], ["O", 0.5715, 0.0312, 0.2359], ["Al", 0.5984, 0.5013, 0.3788], ["Hf", 0.2784, 0.5433, 0.4678], ["O", 0.6073, 0.8011, 0.5802], ["O", 0.283, 0.2504, 0.5905], ["O", 0.6267, 0.2138, 0.4268], ["O", 0.0419, 0.6726, 0.383], ["O", 0.5888, 0.3025, 0.5592], ["Hf", 0.5549, 0.3669, 0.2834], ["Hf", 0.9361, 0.9386, 0.4717], ["O", 0.9818, 0.5946, 0.5279], ["O", 0.523, 0.0725, 0.3382], ["Al", 0.5456, 0.9161, 0.5594], ["O", 0.3652, 0.715, 0.421], ["Al", 0.2254, 0.7309, 0.5357], ["Al", 0.6812, 0.228, 0.5791], ["O", 0.9082, 0.739, 0.9022], ["Hf", 0.6497, 0.0519, 0.6828], ["H", 0.4826, 0.4273, 0.1968], ["H", 0.6121, 0.0277, 0.2058], ["H", 0.9434, 0.4396, 0.3084], ["H", 0.652, 0.2072, 0.2569], ["H", 0.4398, 0.3968, 0.8468], ["H", 0.2134, 0.744, 0.8688], ["H", 0.9168, 0.821, 0.915], ["H", 0.3354, 0.0789, 0.8007]]}, "definitions": "The barrier for holes is the channel's valence edge less the insulator's, and that for electrons is the insulator's conduction edge less the channel's. By our own rule, the glass's valence edge passes over one filled level for every 20 anions, which in oxides usually puts it 0.2 to 0.7 eV under the highest, and with nitrogen can put it further. Its conduction edge passes over up to as many empty levels that are spread over fewer than ten atoms.", "run_times": ["r²SCAN and HSE06 on the channel in our DFT code, 2 runs (3 to 12 atoms): 24 to 45 s each on 16 vCPUs (AMD EPYC, Intel Xeon).", "melt, quench and vibrations of the glass with PET-MAD, 6 runs (114 atoms): 2,317 to 2,909 s each on 4 vCPUs (AMD EPYC).", "r²SCAN relaxation of the glass in our DFT code, 6 runs (114 atoms): 196 to 564 s each on 16 vCPUs (AMD EPYC, Intel Xeon).", "levels of the glass in our DFT code, once with HSE06 and twice with dielectric-dependent PBE0, 6 runs (114 atoms): 466 to 752 s each on 16 vCPUs (AMD EPYC).", "melt and quench of the film with PET-MAD, 16 runs (143 atoms): 2,256 to 2,747 s each on 4 vCPUs (AMD EPYC).", "relaxation of the sheet on the film with PET-MAD and D3, 16 runs (179 atoms): 626 to 831 s each on 4 vCPUs (AMD EPYC).", "r²SCAN+rVV10 relaxation of the stack in our DFT code, 16 runs (179 atoms): 113 to 204 s each on 16 vCPUs (AMD EPYC, Intel Xeon)."]}